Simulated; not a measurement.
{"formula": "Sr2ZnIrO6", "space_group": "I4/m", "property": "phonon spectrum", "method": {"name": "harmonic phonons by finite displacements in r²SCAN", "program": "The DFT code for the forces and phonopy 4.13 for the interpolation, with our own scripts for the force constants and sums", "known_error": "In our tests of r²SCAN on magnetic insulators, mostly with a U, the highest optical frequency at Γ, without any longitudinal shift, was typically 1% from the measured one and at worst 35% (17 crystals), and the entropy, which lacks the spins' part, up to 22% too low (4)."}, "notes": ["The force constants are from frozen waves at 4 distinct wavevectors, on a superlattice that is at least 11 Å across.", "The LO–TO splitting is from Born charges and ε∞ found by perturbation theory with PBEsol+U, on the crystal as relaxed in PBEsol+U, with a U of 2.5 eV on Ir, so the longitudinal modes and the highest frequency are less sure than the rest.", "The sums over the modes are given whether or not the crystal survives to each temperature, and leave out anharmonicity, thermal expansion and the spins' part.", "An instability between the calculated wavevectors could be missed, as could a weak one to a uniform strain.", "The Debye temperature is that of a Debye spectrum with the same mean frequency, and can lie far from the usual one, which rests on the sound waves.", "Wavevectors q are in the reciprocal axes of the conventional cell.", "The values leave out spin–orbit coupling.", "The remaining notes are on the crystal's structure and ground state.", "The magnetic orders were compared without spin–orbit coupling, which is strong on Ir, and can change which is lowest.", "r²SCAN can choose the wrong magnetic order, or give one to a crystal that really has none."], "caution": "Some of these results are doubtful; see the notes after them.", "values": {"has_imaginary_modes": false, "highest_frequency_cm-1": 767, "optical_frequencies_at_gamma_cm-1": [39, 39, 129, 129, 141, 141, 146, 153, 174, 183, 183, 196, 262, 262, 288, 326, 326, 331, 384, 384, 398, 546, 546, 613, 619, 619, 762], "frequencies_at_zone_boundary_cm-1": {"q = (1/2, 1/2, 0)": [22, 80, 99, 103, 107, 119, 122, 130, 140, 152, 191, 194, 202, 218, 235, 277, 287, 300, 340, 345, 359, 369, 403, 419, 552, 612, 622, 635, 686, 728], "q = (1/2, 0, 1/2)": [63, 77, 85, 98, 105, 110, 135, 150, 153, 166, 166, 179, 189, 208, 228, 251, 280, 309, 334, 358, 360, 368, 410, 413, 536, 540, 609, 615, 729, 755], "q = (0, 0, 1)": [84, 84, 92, 92, 98, 116, 116, 127, 128, 185, 196, 196, 212, 212, 216, 272, 272, 309, 341, 341, 350, 350, 409, 425, 556, 618, 618, 625, 674, 724]}, "dispersion_cm-1": {"(ζ, 0, 0)": {"ζ = 0": [0, 0, 0, 39, 39, 129, 140, 141, 141, 146, 153, 174, 183, 196, 226, 262, 263, 288, 326, 331, 382, 384, 384, 398, 546, 546, 613, 619, 695, 762], "ζ = 1/2*": [72, 76, 95, 104, 105, 110, 121, 138, 149, 162, 165, 188, 198, 209, 228, 264, 292, 298, 332, 337, 367, 374, 408, 411, 539, 551, 611, 613, 715, 760], "ζ = 1": [84, 84, 92, 92, 98, 116, 116, 127, 128, 185, 196, 196, 212, 212, 216, 272, 272, 309, 341, 341, 350, 350, 409, 425, 556, 618, 618, 625, 674, 724]}, "(ζ, ζ, 0)": {"ζ = 0": [0, 0, 0, 39, 39, 129, 140, 141, 141, 146, 153, 174, 183, 196, 226, 262, 263, 288, 326, 331, 382, 384, 384, 398, 546, 546, 613, 619, 695, 762], "ζ = 1/4*": [16, 67, 76, 106, 112, 118, 123, 134, 142, 150, 162, 188, 190, 198, 224, 268, 284, 291, 330, 334, 376, 388, 395, 403, 547, 566, 611, 615, 697, 761], "ζ = 1/2": [22, 80, 99, 103, 107, 119, 122, 130, 140, 152, 191, 194, 202, 218, 235, 277, 287, 300, 340, 345, 359, 369, 403, 419, 552, 612, 622, 635, 686, 728]}, "(0, 0, ζ)": {"ζ = 0": [0, 0, 0, 39, 39, 129, 129, 141, 141, 146, 154, 183, 183, 196, 220, 262, 262, 288, 326, 326, 384, 384, 394, 398, 546, 546, 619, 619, 678, 762], "ζ = 1/2*": [56, 56, 99, 99, 105, 123, 124, 124, 152, 152, 156, 178, 195, 195, 208, 269, 269, 298, 329, 329, 373, 373, 402, 413, 551, 575, 619, 619, 679, 749], "ζ = 1": [84, 84, 92, 92, 98, 116, 116, 127, 128, 185, 196, 196, 212, 212, 216, 272, 272, 309, 341, 341, 350, 350, 409, 425, 556, 618, 618, 625, 674, 724]}}, "density_of_states": {"bin_width_cm-1": 40, "percent_of_modes": [1, 4, 15, 12, 10, 7, 5, 5, 8, 6, 6, 0, 0, 5, 2, 7, 0, 3, 3, 1]}, "mean_frequency_cm-1": 299, "mean_frequency_by_element_cm-1": {"Sr": 125, "Zn": 178, "Ir": 202, "O": 394}, "debye_temperature_of_the_mean_frequency_K": 574, "widest_gap_cm-1": 111, "branch_groups": [{"branches": 15, "range_cm-1": [0, 237], "kinetic_energy_percent": {"Sr": 39, "O": 27, "Zn": 19, "Ir": 15}}, {"branches": 3, "range_cm-1": [251, 311], "kinetic_energy_percent": {"O": 93}}, {"branches": 6, "range_cm-1": [324, 425], "kinetic_energy_percent": {"O": 90}}, {"branches": 4, "range_cm-1": [536, 635], "kinetic_energy_percent": {"O": 95}}, {"branches": 2, "range_cm-1": [674, 767], "kinetic_energy_percent": {"O": 97}}], "zero_point_energy_meV_per_atom": 55.7, "vibrational_free_energy_meV_per_atom": {"50 K": 55, "100 K": 53, "200 K": 41, "298 K": 20, "600 K": -82, "1000 K": -275}, "vibrational_entropy_J_per_K_mol_atoms": {"50 K": 2.0, "100 K": 7.1, "200 K": 16.7, "298 K": 24.2, "600 K": 39.7, "1000 K": 52.0}, "isochoric_heat_capacity_J_per_K_mol_atoms": {"50 K": 4.5, "100 K": 10.4, "200 K": 17.2, "298 K": 20.4, "600 K": 23.5, "1000 K": 24.4}, "isochoric_specific_heat_at_298_K_J_per_g_K": 0.385, "mean_on_site_force_constant_N_per_m": {"Sr": 94, "Zn": 133, "Ir": 728, "O": 180}, "rms_displacement_along_one_axis_at_298_K_Å": null, "rms_displacement_along_one_axis_at_0_K_Å": null, "rms_displacement_by_axis_at_298_K_Å": null}, "structure": {"cell": {"a": 5.543, "c": 8.038}, "sites": [["Sr", "4d", 0, 0.5, 0.25], ["Zn", "2a", 0, 0, 0], ["Ir", "2b", 0, 0, 0.5], ["O", "4e", 0, 0, 0.2597], ["O", "8h", 0.2147, 0.3015, 0]], "relaxed_in": "r²SCAN", "starting_structure": "a calculated one from the Open Quantum Materials Database"}, "ground_state": {"method": "r²SCAN", "program": "dft", "energy_above_hull_meV_per_atom": 0, "magnetic_order": "antiferromagnetic"}, "notes_on_the_results": {"notes": ["No mode is imaginary at the wavevectors that were calculated. Between them the interpolation dips to 3i cm⁻¹ in a few modes, which is probably its own error.", "The optical frequencies at Γ are without the shift of the longitudinal modes, which takes none above the highest.", "The zone's boundary is listed only where a wave doubles the cell. The softest mode there has 69% of its kinetic energy on O and 31% on Sr. O moves furthest.", "The displacements are unsettled and may be far off, and the sums at 50 to 200 K are less sure than the rest, since they rest on the longest waves, which the interpolation makes too soft.", "The forces are those of its calculated antiferromagnetic order at 0 K.", "The dispersion's lines are in the reciprocal axes of the conventional cell, and run from Γ up to the wave that doubles the primitive cell. A point with * is interpolated, which is least sure for the lowest branches, and can make a real mode imaginary. At ζ = 0 the longitudinal modes have their shift for that direction. Here the interpolation may well make the lowest modes too soft.", "The remaining notes are on the crystal's structure and ground state.", "Without a U, the gap in r²SCAN of a compound with moments on an open d shell can be several times too narrow."]}, "run_times": {"this_property": ["r²SCAN single point, 47 runs (spin-polarised): from 19 s (20 atoms, 256 k-points) to 87 s (40 atoms, 128 k-points) on 16 vCPUs (AMD EPYC), summing to 45 min.", "PBEsol+U single point, 9 runs (20 atoms, spin-polarised): from 8 s (36 k-points, light settings) to 19 s (36 k-points) on 4 vCPUs (AMD EPYC), summing to 2.1 min.", "PBEsol+U single point (20 atoms, 256 k-points, spin-polarised): 14 s on 16 vCPUs (AMD EPYC).", "PBEsol+U search for the lowest filling of the orbitals, 2 runs (20 atoms, 18 k-points, spin-polarised, light settings): 5 to 9 s each on 4 vCPUs (AMD EPYC).", "PBEsol+U relaxation (20 atoms, 72 k-points, spin-polarised, 5 steps): 18 s on 16 vCPUs (AMD EPYC).", "PBEsol+U single point with band energies, 2 runs (20 atoms, 150 k-points, spin-polarised): 11 s (bands at 12 k-points) and 22 s (bands at 99 k-points) on 16 vCPUs (AMD EPYC).", "PBEsol+U DFPT permittivity and Born charges with their ground state (20 atoms, 150 k-points, further k-points of its own for the field's response, spin-polarised): 73 s on 16 vCPUs (AMD EPYC).", "phonopy, phonon spectrum and thermal properties from given force constants (10 atoms): 7 s on 4 vCPUs (AMD EPYC).", "phonopy, phonon density of states from given force constants (10 atoms): 4 s on 4 vCPUs (AMD EPYC).", "phonopy, phonon dispersion from given force constants (10 atoms): 2 s on 4 vCPUs (AMD EPYC).", "Together these used 13 vCPU-hours."]}}